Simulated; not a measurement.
{"formula": "W2O3(PO4)2", "space_group": "Pnma", "property": "point defect", "of": {"defect": "interstitial Cu"}, "method": {"name": "r²SCAN supercell at one k-point, searched from several starting structures in PBEsol, relaxed in VASP, given its energies by single points in our DFT code, corrected for its size, and set against HSE06's band edges", "program": "VASP 6.6.1 for the supercells' structures, with our DFT code for their energies, our DFT code for the band edges and the permittivity, and pydefect 0.10.1 for the correction", "known_error": "Twenty-nine levels of Ti to Cu, nearly all in tetrahedral semiconductors, were 0.2 eV from measured ones on average, but both in gaps of over 3.5 eV were 0.8 too high; formation energies were 0.5 eV off for Schottky and Frenkel pairs, nearly all in halides, and a like calculation of neutral oxygen vacancies was 0.8 eV off. All those tests but the oxygen vacancies' had VASP's energies for the supercells, and not our DFT code's. The cells weren't relaxed again in our DFT code, which would usually change the energies only slightly. A capture's relaxation and emission peak are more sensitive to that."}, "notes": ["Charges from +3 to −1 were calculated, in a supercell of 120 atoms whose images lie 10.2 Å apart. There, at one mean-value k-point, away from Γ, VASP relaxed eleven defect structures with PBEsol, and then, with r²SCAN, the best at each charge that the defect held. A relaxation stops, often at its first step in the second functional, once it is predicted to gain under 4 meV more in the first or 8 meV in the second, and that gain is counted. One that runs out of steps may have up to 50 meV left. The size correction (after Kumagai and Oba) uses a static permittivity of 11.0 to 12.2 by axis.", "Where Cu has a partly filled d or f shell, its levels are less sure, since r²SCAN misplaces such a shell.", "The remaining notes are on the crystal's structure and ground state.", "The gap in r²SCAN is typically 20 to 30% too narrow, by our tests."], "caution": "Some of these results are doubtful; see the notes after them.", "values": {"host_band_gap_eV": 3.96, "stable_charges": [2, 1, 0], "further_charges_may_be_stable": true, "transition_levels": [{"charges": "+2/+1", "above_valence_band_eV": 2.13, "below_conduction_band_eV": 1.83}, {"charges": "+1/0", "above_valence_band_eV": null, "below_conduction_band_eV": null}], "formation_energy_with_fermi_level_at_valence_band_top_eV": {"+2": -5.11, "+1": -2.99, "0": null}, "formation_energy_with_fermi_level_in_mid_gap_eV": -1.15, "growth_for_these_energies": {"favours_the_defect": "most", "chemical_potentials_from_elements_at_0_K_eV": {"Cu": 0.0}, "in_equilibrium_with": ["elemental Cu"]}, "unpaired_electrons": {"+2": 1, "+1": 0, "0": null}, "capture_of_a_carrier": {"charge_before": 1, "captures": "hole", "zero_phonon_line_eV": 2.13, "relaxation_energy_eV": null, "mean_phonon_energy_meV": null, "huang_rhys_factor": null, "classical_barrier_to_nonradiative_capture_eV": null, "emission_peak_if_radiative_eV": null, "emission_width_at_300_K_eV": null}}, "structure": {"cell": {"a": 15.841, "b": 6.256, "c": 8.019}, "sites": [["W", "4c", 0.0606, 0.25, 0.2356], ["W", "4c", 0.1975, 0.25, 0.597], ["P", "4c", 0.2449, 0.25, 0.003], ["P", "4c", 0.4153, 0.25, 0.5915], ["O", "4c", 0.1043, 0.25, 0.6985], ["O", "4c", 0.1525, 0.25, 0.0399], ["O", "4c", 0.157, 0.25, 0.376], ["O", "4c", 0.2617, 0.25, 0.8148], ["O", "4c", 0.3278, 0.25, 0.5176], ["O", "4c", 0.4813, 0.25, 0.453], ["O", "4c", 0.4881, 0.25, 0.1097], ["O", "8d", 0.0683, 0.5556, 0.206], ["O", "8d", 0.2095, 0.556, 0.5818]], "relaxed_in": "r²SCAN", "starting_structure": "a calculated one from the Materials Project"}, "ground_state": {"method": "r²SCAN", "program": "our DFT code", "energy_above_hull_meV_per_atom": 0, "magnetic_order": "none"}, "notes_on_the_results": {"notes": ["Aligned by the mean electrostatic potential, HSE06's valence-band top lies 0.78 eV below r²SCAN's, and its conduction-band bottom 0.39 eV above r²SCAN's, whose gap is 2.79 eV with the supercell's settings. These values leave out spin–orbit coupling, which hardly changes the ground state's gap. Unless it is said below, a deep level stays put while those edges move, so its depth changes by that edge's shift.", "The formation energies and levels are from single points in our DFT code with r²SCAN, at the same k-point, on the structures that VASP relaxed: the perfect cell's and the defect's at charges of +3, +2, +1 and 0. The elements' energies are our DFT code's too, as the chemical potentials are. The structures, the spins, the orbitals that decide which states count and the relaxation that follows a capture are VASP's. So are r²SCAN's own gap and band edges above, and the energy by which the perfect crystal traps a carrier, which therefore compares only roughly with the energies here.", "At a charge of 0 the electron has a wide orbital made of the band's own states, so that electron's energy is counted from the conduction-band bottom, and moves with it from r²SCAN to HSE06.", "At a charge of +1, it has 4 O at 1.80 to 2.15 Å. At a charge of 0, with one unpaired electron and 68% of the atoms' spin on six W, it has 4 O at 1.80 to 2.15 Å. At a charge of +2, with one unpaired electron and 69% of the atoms' spin on one Cu, it has 4 O at 1.84 to 2.02 Å. At a charge of +3, it has 4 O at 1.81 to 2.04 Å.", "At a charge of +1 the defect can capture a hole from the valence-band top, which frees 2.13 eV. The energy that the atoms then give to phonons is uncertain, since before they move the captured carrier may lie partly in a band, so it isn't given, and nor is what follows from it. Any error in HSE06's gap passes into these energies. Transitions within Cu's own d or f shells weren't calculated. The hole is taken from its band's edge, though by this method it first traps itself in this crystal, by 0.81 eV, which would lower the zero-phonon line by as much.", "At a charge of +3, but for the move of the valence-band top to HSE06's, holes are bound hardly more deeply than in the perfect crystal, if at all, and may lie on the host. So that charge isn't counted. Whether a charge more positive than +2 is stable isn't known, since that turns on an energy that this method can't give.", "These numbers aren't settled, and are only for information. With the Fermi level at the valence-band top, the formation energy came out at −5.31 eV at a charge of +3. Counted from the valence-band top, the runs put the level (+3/+2) at 0.20 eV.", "With the Fermi level near enough to the valence-band top its energy is below zero, so it would form until it had pushed the Fermi level back.", "The level (+1/0) is probably shallow, since nearly all of its depth is the correction for the cell's size. Each charge's spin was chosen at a k-point that splits degenerate levels, and in PBEsol unless another came close there, so a higher one may be the true one. Only its likeliest places were calculated, so a lower one may have been missed. Only the nearest neighbours are listed, so longer bonds may be left out. In such a compound of W, HSE06's gap may be too wide as well as too narrow, and the levels' depths err with it. The edges' error also passes into the formation energies of charged states, and of those with a shallow or localised carrier.", "At some charges this defect may be lower with a carrier that traps itself beside it, since such a trap wasn't sought at every charge. So the values that this is likeliest to change aren't given, and the others are for the structures that were found."]}, "run_times": {"this_property": ["Our DFT code, r²SCAN single point, 6 runs: from 30 s (60 atoms, 12 k-points) to 5.8 min (121 atoms, 1 k-point, spin-polarised) on 4 vCPUs, summing to 15 min.", "Our DFT code, HSE06 single point with band energies (60 atoms, 8 k-points, bands at 2 k-points): 3.2 min on 32 vCPUs (AMD EPYC).", "Our DFT code, r²SCAN single point with band energies (60 atoms, 30 k-points, bands at 4 k-points): 20 s on 16 vCPUs (AMD EPYC).", "Our DFT code, r²SCAN DFPT Γ-point phonons, permittivity and Born charges with their ground state (60 atoms, 12 k-points, further k-points of its own for the field's response): 6.3 min on 16 vCPUs (AMD EPYC).", "pydefect, finite-size charge corrections, 15 runs: 3 s each on 4 vCPUs (AMD EPYC), summing to 45 s.", "Its runs, timed or not, include those on the perfect crystal, and any on an element, but not those behind its hull of competing phases."]}}